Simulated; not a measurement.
{"formula": "Cs2NaCmBr6", "space_group": "Fm-3m", "property": "band gap", "method": {"name": "HSE06, without phonons or spin–orbit coupling, but for the values that name the coupling", "program": "dft", "known_error": "We have no test on such magnets, and in our tests on four magnetic dioxides of actinides HSE06 missed the measured gap by 0.3 eV on average."}, "notes": ["That is with the moments along c, and is only an estimate, since a magnet's band edges may be other states in the two methods.", "The remaining notes are on the crystal's structure and ground state.", "Nearly all the compounds of Cm from which the hull is built are copies of like elements' compounds, so a missing competing phase is likelier than usual.", "r²SCAN+rVV10 can choose the wrong magnetic order, or give one to a crystal that really has none."], "caution": "The crystal's structure or ground state is in some doubt; see the notes after the results.", "structure": {"cell": {"a": 11.319}, "sites": [["Cs", "8c", 0.25, 0.25, 0.25], ["Na", "4a", 0, 0, 0], ["Cm", "4b", 0.5, 0.5, 0.5], ["Br", "24e", 0.2504, 0, 0]], "relaxed_in": "r²SCAN+rVV10", "starting_structure": "a guess, made by putting other elements into another crystal's structure, with its cell estimated from like compounds, by learned potentials and a fit to DFT's volumes"}, "values": {"band_gap_eV": 5.42, "gap_type": "direct", "valence_top_at": "Γ", "conduction_bottom_at": "Γ", "least_direct_gap_eV": 5.42, "band_gap_with_spin_orbit_eV": 5.11}, "ground_state": {"method": "r²SCAN+rVV10", "program": "dft", "energy_above_hull_meV_per_atom": 0, "band_gap_eV": 3.67, "band_gap_with_spin_orbit_eV": 3.36, "magnetic_order": "ferromagnetic", "kind_of_order_is_decided_in_this_method": false}, "notes_on_the_results": {"notes": ["Both edges belong to the majority spin.", "The gap with spin–orbit coupling is HSE06's, less the 0.31 eV that the coupling takes from the gap in r²SCAN+rVV10 on this structure.", "The remaining notes are on the crystal's structure and ground state.", "The magnetic order is undecided, since the lowest states are too close to rank with confidence. The spins lie 8.0 Å or more apart and hardly couple, so they would be paramagnetic at all but the lowest temperatures.", "The gap depends on the order: in r²SCAN+rVV10 and on the same k-points, another state, with opposed spins and no net moment, has a gap that is 0.08 eV wider."]}, "run_times": {"this_property": ["HSE06 single point with band energies (10 atoms, 16 k-points, bands at 2 k-points, spin-polarised): 51 s on 16 vCPUs (Intel Xeon)."]}}